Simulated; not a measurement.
{"step": "CCHCHCHC(C)CHC* → CCHC(C)CHCHCC* + H*", "covered_by": "CO*, 4 in the cell, or 3.9 a nm²", "face": "Ru(0001)", "about": "Part of a network of reactions for the thermal atomic layer deposition of Ru on itself. The slab was cut from the crystal at rev-vdW-DF2's lattice (a = 2.711, c = 4.276 Å), and is 6.4 Å thick, with its lowest 50% of atoms held. In rev-vdW-DF2's tests of this slab with Cl, CO and an adatom, a finer k-mesh than the energies' moved an energy of adsorption by up to 0.01 eV (0.5%), a wider cell (where the site was the same) by 0.01 eV (0.6%), and more held layers by 0.07 eV (3.3%), where the percentages are of those energies' mean size.", "method": "Plane-wave PAW DFT in our DFT code. rev-vdW-DF2 made the structures and vibrations, from starts that learned potentials proposed, and r²SCAN+rVV10, optB88-vdW and RPBE are single points on those structures. optB88-vdW is close kin to rev-vdW-DF2, so their agreement shows little. RPBE has no dispersion, so it binds large fragments too weakly, to the slab and to each other. A star marks what is adsorbed. Energies are electronic, with no zero-point energy unless they say so. PET-MAD ran with D3 dispersion. The slab is Ru64, with its lowest 32 atoms held, in a cell of 1.02 nm² by 25 Å, with a dipole correction. Its k-mesh is 2×2 shifted for structures and 3×3 shifted for energies, which are extrapolated from a Gaussian smearing of 0.2 eV. Each energy had a search for lower electronic states. rev-vdW-DF2's also tested for a magnet, and the other methods have spin only where it found one. In a bond or a structure the slab's atoms are marked (s) and the layer's (l), and z is from the slab's highest atom under the layer alone. Atoms count as bonded within 1.22 times the sum of their covalent radii plus 0.1 Å, and hollows of different stacking aren't told apart. Wavenumbers are with the slab held still, so by the reduced mass the stretch of a bond to one of its atoms is too low, by up to about half where that atom is much the lighter. The layer is held still too, so the stretch of a heavy atom's bond to one of its light atoms can be several times too low. The layer's copies are spectators, and whatever the equation names is added to them. Every structure has that same count, which stay whole on the slab but are arranged anew, and its energy is taken against the layer alone, as its own search arranged it, which needn't be the lowest way. What is added can squeeze the spectators into the rest of a small cell, which can cost more than on a wide face at this coverage. Only a metal atom that is added, bare or in a complex, may bond to spectators, and not if one of its ligands is their like. Any other bond to one counts as another species, and so as another step. Whether such a layer would form, or last at a process's temperature, isn't tested here. Each reactant and product is at its lowest found, in a cell of its own with the whole layer.", "the_layer_alone_in_rev-vdW-DF2": {"copies_by_their_bonds": {"C to 1 Ru": 4}}, "search": "The learned potential PET-MAD began 18 scans and 40 guesses with the bonds half made, tried tops in 64 further arrangements of the spectators, and refined the lowest. DFT tried 4 of its lowest paths, and a lower one may exist. Moves between sites, of the spectators too, are taken to be faster than the step.", "known_errors": ["Against 15 barriers of small molecules on Ru, Rh, Ir and NiAl, derived from measurements (three are those of functionals that match molecular beams, one of them RPBE), the mean absolute error was 0.41 eV (46% of the mean size) in rev-vdW-DF2, 0.50 (55%) in r²SCAN+rVV10, 0.35 (39%) in optB88-vdW and 0.16 (18%) in RPBE. On average rev-vdW-DF2 put the 7 from the gas 0.56 eV (77%) too low, the 5 splittings on the surface 0.29 eV (31%) too low and the 3 recombinations 0.28 eV (22%) too high. In rev-vdW-DF2, 29 differences between them of over 0.2 eV (0.87 on average) were 58% off, and 86% had the right sign. So rev-vdW-DF2 missed our pass mark (0.2 eV and 25%, with differences under 50% off and 85% right in sign). RPBE met it. Trends between faces are barely tested. No measured case had a halogen, a precursor or a large ligand, or was on Mo or a silicide.", "That check is of clean faces. Among spectators only two values were checked, water's binding among O on Ru and CO's barrier to burning among O on Rh (with 0.44 of a layer, against the measured 0.5), and the mean absolute error was 0.18 eV (20% of the mean size) in rev-vdW-DF2, 0.33 (37%) in r²SCAN+rVV10, 0.18 (21%) in optB88-vdW and 0.27 (30%) in RPBE. These are too few for a pass.", "A lower arrangement may exist. A fragment that is no step's reactant has seldom had such a start.", "Of 161 random states and tops on covered faces, a search twice as long from another seed found one lower by over 0.1 eV for 29 (18%), by 1.12 eV at most, and only a higher one for 25. It found one for 1 of the 2 that had none.", "In 14 random cases with no spin in the narrower cells, VASP's r²SCAN+rVV10 gave the saddles' heights over their two ends within 0.008 eV of this program's on average (1.0% of their mean size), and 0.04 eV at worst."], "outcome": "The top is a saddle that was converged on DFT's forces, with a negative curvature along its mode. DFT relaxations from its two sides gave the structures before and after it. Those could stop at 0.05 eV/Å, so either may be a shelf and no true minimum.", "top_above_the_reactants_eV": {"covered": {"rev-vdW-DF2": 1.59, "r²SCAN+rVV10": 1.61, "optB88-vdW": 1.67, "RPBE": 1.66, "range": "0.08 eV, 5% of their mean size (0.08 eV without RPBE)"}, "clean": {"rev-vdW-DF2": 1.38, "r²SCAN+rVV10": 1.41, "optB88-vdW": 1.4, "RPBE": 1.35}}, "top_above_the_products_eV": {"covered": {"rev-vdW-DF2": 0.99, "r²SCAN+rVV10": 1.1, "optB88-vdW": 1.03, "RPBE": 1.08, "range": "0.11 eV, 10% of their mean size (0.11 eV without RPBE)"}, "clean": {"rev-vdW-DF2": 1.14, "r²SCAN+rVV10": 1.33, "optB88-vdW": 0.97, "RPBE": 0.76}}, "reaction_energy_eV": {"covered": {"rev-vdW-DF2": 0.6, "r²SCAN+rVV10": 0.52, "optB88-vdW": 0.64, "RPBE": 0.59, "range": "0.12 eV, 20% of their mean size (0.12 eV without RPBE)", "signs": "agree"}, "clean": {"rev-vdW-DF2": 0.24, "r²SCAN+rVV10": 0.09, "optB88-vdW": 0.43, "RPBE": 0.59}}, "rise_of_the_top_from_the_clean_face_eV": {"rev-vdW-DF2": 0.18, "r²SCAN+rVV10": 0.27, "optB88-vdW": 0.28, "RPBE": 0.82, "range": "0.64 eV, 165% of their mean size (0.10 eV without RPBE)", "signs": "agree"}, "rates": {"about": "By transition-state theory, at kT/h over the highest in free energy of the top and the two sides, with no tunnelling, diffusion or count of equivalent paths. Where two fragments meet, a constant is per site, and is to be multiplied by both coverages. The adsorbate's atoms vibrate harmonically on a rigid slab, with imaginary modes and those under 50 cm⁻¹ raised to that, which understates the entropy of what is loosely bound. They leave out the layer's own vibrations and the entropy of its arrangements.", "°C": [200, 300, 400], "forward": {"rev-vdW-DF2_zero_point_change_to_the_top_eV": -0.2, "rev-vdW-DF2_prefactor_over_the_top_at_300_°C_per_s": "1.8e+13", "log10_rate_constant_per_s": {"rev-vdW-DF2": [-1.7, 1.0, 2.9], "r²SCAN+rVV10": [-1.9, 0.9, 2.8], "optB88-vdW": [-2.5, 0.3, 2.3], "RPBE": [-2.4, 0.4, 2.4], "range": [0.8, 0.7, 0.6], "range_without_RPBE": [0.8, 0.7, 0.6]}}, "backward": {"rev-vdW-DF2_zero_point_change_to_the_top_eV": -0.02, "rev-vdW-DF2_prefactor_over_the_top_at_300_°C_per_s": "1.1e+13", "log10_rate_constant_per_s": {"rev-vdW-DF2": [2.6, 4.4, 5.7], "r²SCAN+rVV10": [1.5, 3.5, 5.0], "optB88-vdW": [2.2, 4.1, 5.5], "RPBE": [1.7, 3.7, 5.1], "range": [1.1, 0.9, 0.7], "range_without_RPBE": [1.1, 0.9, 0.7]}}}, "in_rev-vdW-DF2": {"apart": {"CCHCHCHC(C)CHC*": "C to 3 Ru (×3); C to 1 Ru (×3)", "CCHC(C)CHCHCC*": "C to 3 Ru (×3); C to 2 Ru; C to 1 Ru (×2)", "H*": "H to 3 Ru"}, "along_the_path": {"before": {"eV_against_the_top_on_the_structures_mesh": -0.66, "parting_C2–H3_Å": 1.09, "bonded": "C to 3 Ru (×3); C to 1 Ru (×3)"}, "top": {"eV_against_the_top_on_the_structures_mesh": 0.0, "parting_C2–H3_Å": 1.42, "bonded": "C to 3 Ru (×3); C to 2 Ru; H to 1 Ru; C to 1 Ru (×2)"}, "after": {"eV_against_the_top_on_the_structures_mesh": -0.96, "parting_C2–H3_Å": 3.0, "bonded": "C to 3 Ru (×3); C to 2 Ru; H to 3 Ru; C to 1 Ru (×2)"}}, "at_the_top": {"bonds_to_the_slab_Å": {"C1–Ru(s)": [1.92, 2.15, 2.21], "C2–Ru(s)": [2.19, 2.42], "H3–Ru(s)": [1.71], "C8–Ru(s)": [2.41], "C9–Ru(s)": [2.02, 2.03, 2.06], "C10–Ru(s)": [2.35], "C12–Ru(s)": [2.0, 2.01, 2.11]}, "own_bonds_Å": {"C1–C2": 1.36, "C2–C4": 1.44, "C4–C6": 1.36, "C6–C8": 1.45, "C8–C9": 1.44, "C8–C10": 1.48, "C10–C12": 1.42}, "bader_charge_e": -1.44, "bader_charges_e": {"C1": -0.42, "C2": -0.23, "C4": 0.04, "C6": 0.01, "C8": -0.04, "C9": -0.48, "C10": -0.08, "C12": -0.47}, "work_function_eV": {"the_layer_alone": 5.94, "with_it": 5.32}, "wavenumbers_cm-1": "603i 110 191 223 246 292 324 350 382 395 450 476 492 530 556 559 600 643 720 763 789 894 911 993 1100 1152 1185 1255 1336 1364 1498 1529 1742 3045 3058 3075", "to_the_nearest_spectators_Å": ["C1–C(l) 3.12", "C9–C(l) 3.28", "C10–C(l) 3.87"], "structure_Å": "C1 0.00 0.00 1.30; C2 -0.93 -0.83 1.85; H3 -0.66 -2.20 1.61; C4 -1.77 -0.86 3.02; H5 -1.46 -0.21 3.84; C6 -2.94 -1.55 3.13; H7 -3.53 -1.37 4.03; C8 -3.58 -2.37 2.12; C9 -2.97 -3.31 1.20; C10 -5.06 -2.44 2.08; H11 -5.64 -1.91 2.84; C12 -5.58 -3.42 1.20; Ru(s) 1.17 0.61 -0.09; Ru(s) -0.22 -1.78 0.01; Ru(s) -1.59 0.51 -0.05; Ru(s) -2.96 -1.73 -0.12; Ru(s) -4.26 -4.19 -0.09; Ru(s) -1.55 -4.11 0.00; Ru(s) -5.61 -1.75 -0.10; Ru(s) -6.99 -4.11 -0.03; C(l) 2.52 -1.74 1.86; C(l) -3.05 -6.52 1.85; C(l) -5.61 1.31 1.33"}}, "run_times": ["a search for a fragment's layers with the learned potential PET-MAD (104 atoms): 2,716 s on 16 vCPUs (AMD EPYC).", "anneals by molecular dynamics, and relaxations with a learned potential, and not DFT (72 atoms): 202 s on one shared H100.", "relaxations with a learned potential, and not DFT (72 atoms): 1 s on one shared H100.", "rev-vdW-DF2 relaxation of a slab in our DFT code, 4 runs (72 atoms): 74 to 137 s each on 16 vCPUs (AMD EPYC).", "rev-vdW-DF2 single point on a slab in our DFT code, with a search for lower electronic states, 4 runs (72 to 84 atoms): 30 to 1,370 s each on 16 vCPUs (AMD EPYC, Intel Xeon).", "a search for a fragment's poses with the learned potential PET-MAD (76 atoms): 538 s on 16 vCPUs (AMD EPYC).", "a search for a step's saddles with the learned potential PET-MAD, 2 runs (76 to 84 atoms): 419 to 1,028 s each on 16 vCPUs (AMD EPYC).", "a search for a fragment's poses among spectators with the learned potential PET-MAD (84 atoms): 352 s on 16 vCPUs (AMD EPYC).", "rev-vdW-DF2 search for a saddle and its ends in our DFT code, with the learned potential PET-MAD choosing the steps (84 atoms): 1,113 s on 16 vCPUs (AMD EPYC).", "r²SCAN+rVV10 single point on a slab in our DFT code, with a search for lower electronic states, 2 runs (72 to 84 atoms): 167 to 470 s each on 16 vCPUs (AMD EPYC, Intel Xeon).", "optB88-vdW single point on a slab in our DFT code, with a search for lower electronic states, 2 runs (72 to 84 atoms): 66 to 140 s each on 16 vCPUs (AMD EPYC, Intel Xeon).", "RPBE single point on a slab in our DFT code, with a search for lower electronic states, 2 runs (72 to 84 atoms): 43 to 45 s each on 16 vCPUs (AMD EPYC).", "rev-vdW-DF2 force constants of an adsorbate by finite differences in our DFT code, 2 runs (84 atoms): 554 to 799 s each on 16 vCPUs (AMD EPYC, Intel Xeon)."]}